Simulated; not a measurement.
{"series": "recombinative desorption, as the reaction changes (crystal: GaP; face: (110); cover of the other sites: none; site: two bonded surface atoms)", "what_changes": "the reaction", "about": "These values are gathered from the members' own records, and the series may have further members that aren't given here. A pair of members is compared in the methods that have both. The methods disagree on it if two put it in opposite orders, each by more than any stated margin, and it's otherwise too close to tell if one is within that margin. Signs are counted likewise. A percentage is null where the mean size is within the margin. Agreement between methods doesn't show that they're right.", "quantities": [{"quantity": "the barrier from the lowest earlier minimum on the surface to the saddle, in eV", "methods_and_checks": ["Plane-wave PAW DFT on slabs in VASP 6.6.1, with no zero-point terms. A learned potential proposed the structures, r²SCAN+rVV10 converged them, and any other method is a single point on those. This sort of step missed our check against measurements. Against 6 measured barriers to the desorption of H₂ from Si, Ge and diamond, and of HCl and HBr from Ge, with zero-point terms added and the lowest of our mechanisms for each, r²SCAN+rVV10 was off by 0.33 eV on average (15% of their mean size), and too high in 4. On the same structures the error was 0.34 eV (15%) in HSE06-D3(BJ), 0.43 eV (19%) in rev-vdW-DF2, 0.49 eV (21%) in RPBE. Of 8 differences over 0.3 eV between those cases, r²SCAN+rVV10 had the right sign in 8, and was off by 0.63 eV (39%) on average. Most of the references rest on desorption peaks with an assumed prefactor, and are uncertain by about 15%. The largest misses, on diamond, are each for one mechanism. These checks, and any counts of repeated searches, are from calculations in our DFT code, another code. On our DFT code's structures for 81 cases, VASP's barriers and energies differed from that code's by a mean 0.016 eV in r²SCAN+rVV10 (1.4% of their mean size), by 0.009 eV or less in HSE06-D3(BJ) and RPBE (under 1%), and by 0.031 eV in rev-vdW-DF2 (3%). In the 38 quickest of 64 cases that were repeated whole, r²SCAN+rVV10's values differed by a median 0.013 eV (1%). But three of those searches ended with another path or site, and had values up to fourfold, or 1.5 eV, apart. RPBE has no dispersion term, so can put a state that dispersion binds, as it does a large adsorbed molecule, far too high. The methods' agreement is therefore also counted without it."], "members": [{"member": "CH₃* + H* → CH₄(g), at two bonded surface atoms (Ga–CH₃ and P–H)", "note": "Its own record lists a doubt.", "r²SCAN+rVV10": 1.8, "HSE06-D3(BJ)": 1.89, "rev-vdW-DF2": 1.73, "RPBE": 1.75}, {"member": "Cl* + H* → HCl(g), at two bonded surface atoms (Ga–Cl and P–H)", "r²SCAN+rVV10": 1.48, "HSE06-D3(BJ)": 1.54, "rev-vdW-DF2": 1.39, "RPBE": 1.36}, {"member": "C₂H₅* + H* → C₂H₆(g), at two bonded surface atoms (Ga–C₂H₅ and P–H)", "note": "Its own record lists a doubt.", "r²SCAN+rVV10": 1.73, "HSE06-D3(BJ)": 1.82, "rev-vdW-DF2": 1.67, "RPBE": 1.72}, {"member": "H* + H* → H₂(g), at two bonded surface atoms (Ga–H and P–H)", "note": "Its own record lists a doubt.", "r²SCAN+rVV10": 1.69, "HSE06-D3(BJ)": 1.76, "rev-vdW-DF2": 1.62, "RPBE": 1.62}], "agreement": {"margin": 0.03, "all methods but RPBE": {"on_each_member's_sign": {"agree": 4, "disagree": 0}, "on_each_pair's_order": {"agree": 6, "disagree": 0}}, "all methods": {"on_each_member's_sign": {"agree": 4, "disagree": 0}, "on_each_pair's_order": {"agree": 5, "disagree": 0, "too_close_to_tell": 1}}, "HSE06-D3(BJ) against r²SCAN+rVV10": {"on_each_member's_sign": {"agree": 4, "disagree": 0}, "on_each_pair's_order": {"agree": 6, "disagree": 0}, "mean_difference": 0.0775, "mean_absolute_difference_as_percent_of_the_mean_size": 4.6, "mean_absolute_difference_in_changes_between_members_as_percent_of_their_mean_size": 11.0}, "rev-vdW-DF2 against r²SCAN+rVV10": {"on_each_member's_sign": {"agree": 4, "disagree": 0}, "on_each_pair's_order": {"agree": 6, "disagree": 0}, "mean_difference": -0.0725, "mean_absolute_difference_as_percent_of_the_mean_size": 4.3, "mean_absolute_difference_in_changes_between_members_as_percent_of_their_mean_size": 9.0}, "RPBE against r²SCAN+rVV10": {"on_each_member's_sign": {"agree": 4, "disagree": 0}, "on_each_pair's_order": {"agree": 5, "disagree": 0, "too_close_to_tell": 1}, "mean_difference": -0.0625, "mean_absolute_difference_as_percent_of_the_mean_size": 3.7, "mean_absolute_difference_in_changes_between_members_as_percent_of_their_mean_size": 35.0}}}, {"quantity": "the largest rise on the whole way from the reactants to the products, any desorption included, in eV", "methods_and_checks": ["Plane-wave PAW DFT on slabs in VASP 6.6.1, with no zero-point terms. A learned potential proposed the structures, r²SCAN+rVV10 converged them, and any other method is a single point on those. This sort of step missed our check against measurements. Against 6 measured barriers to the desorption of H₂ from Si, Ge and diamond, and of HCl and HBr from Ge, with zero-point terms added and the lowest of our mechanisms for each, r²SCAN+rVV10 was off by 0.33 eV on average (15% of their mean size), and too high in 4. On the same structures the error was 0.34 eV (15%) in HSE06-D3(BJ), 0.43 eV (19%) in rev-vdW-DF2, 0.49 eV (21%) in RPBE. Of 8 differences over 0.3 eV between those cases, r²SCAN+rVV10 had the right sign in 8, and was off by 0.63 eV (39%) on average. Most of the references rest on desorption peaks with an assumed prefactor, and are uncertain by about 15%. The largest misses, on diamond, are each for one mechanism. These checks, and any counts of repeated searches, are from calculations in our DFT code, another code. On our DFT code's structures for 81 cases, VASP's barriers and energies differed from that code's by a mean 0.016 eV in r²SCAN+rVV10 (1.4% of their mean size), by 0.009 eV or less in HSE06-D3(BJ) and RPBE (under 1%), and by 0.031 eV in rev-vdW-DF2 (3%). In the 38 quickest of 64 cases that were repeated whole, r²SCAN+rVV10's values differed by a median 0.013 eV (1%). But three of those searches ended with another path or site, and had values up to fourfold, or 1.5 eV, apart. RPBE has no dispersion term, so can put a state that dispersion binds, as it does a large adsorbed molecule, far too high. The methods' agreement is therefore also counted without it."], "members": [{"member": "CH₃* + H* → CH₄(g), at two bonded surface atoms (Ga–CH₃ and P–H)", "note": "Its own record lists a doubt.", "r²SCAN+rVV10": 1.8, "HSE06-D3(BJ)": 1.89, "rev-vdW-DF2": 1.73, "RPBE": 1.75}, {"member": "Cl* + H* → HCl(g), at two bonded surface atoms (Ga–Cl and P–H)", "r²SCAN+rVV10": 1.59, "HSE06-D3(BJ)": 1.62, "rev-vdW-DF2": 1.44, "RPBE": 1.36}, {"member": "C₂H₅* + H* → C₂H₆(g), at two bonded surface atoms (Ga–C₂H₅ and P–H)", "note": "Its own record lists a doubt.", "r²SCAN+rVV10": 1.73, "HSE06-D3(BJ)": 1.82, "rev-vdW-DF2": 1.67, "RPBE": 1.72}, {"member": "H* + H* → H₂(g), at two bonded surface atoms (Ga–H and P–H)", "note": "Its own record lists a doubt.", "r²SCAN+rVV10": 1.69, "HSE06-D3(BJ)": 1.76, "rev-vdW-DF2": 1.62, "RPBE": 1.62}], "agreement": {"margin": 0.03, "all methods but RPBE": {"on_each_member's_sign": {"agree": 4, "disagree": 0}, "on_each_pair's_order": {"agree": 6, "disagree": 0}}, "all methods": {"on_each_member's_sign": {"agree": 4, "disagree": 0}, "on_each_pair's_order": {"agree": 5, "disagree": 0, "too_close_to_tell": 1}}, "HSE06-D3(BJ) against r²SCAN+rVV10": {"on_each_member's_sign": {"agree": 4, "disagree": 0}, "on_each_pair's_order": {"agree": 6, "disagree": 0}, "mean_difference": 0.07, "mean_absolute_difference_as_percent_of_the_mean_size": 4.1, "mean_absolute_difference_in_changes_between_members_as_percent_of_their_mean_size": 29.9}, "rev-vdW-DF2 against r²SCAN+rVV10": {"on_each_member's_sign": {"agree": 4, "disagree": 0}, "on_each_pair's_order": {"agree": 6, "disagree": 0}, "mean_difference": -0.0875, "mean_absolute_difference_as_percent_of_the_mean_size": 5.1, "mean_absolute_difference_in_changes_between_members_as_percent_of_their_mean_size": 40.3}, "RPBE against r²SCAN+rVV10": {"on_each_member's_sign": {"agree": 4, "disagree": 0}, "on_each_pair's_order": {"agree": 5, "disagree": 0, "too_close_to_tell": 1}, "mean_difference": -0.09, "mean_absolute_difference_as_percent_of_the_mean_size": 5.3, "mean_absolute_difference_in_changes_between_members_as_percent_of_their_mean_size": 101.5}}}, {"quantity": "the reaction energy, in eV", "methods_and_checks": ["Plane-wave PAW DFT on slabs in VASP 6.6.1, with no zero-point terms. A learned potential proposed the structures, r²SCAN+rVV10 converged them, and any other method is a single point on those. This sort of step missed our check against measurements. Against 6 measured barriers to the desorption of H₂ from Si, Ge and diamond, and of HCl and HBr from Ge, with zero-point terms added and the lowest of our mechanisms for each, r²SCAN+rVV10 was off by 0.33 eV on average (15% of their mean size), and too high in 4. On the same structures the error was 0.34 eV (15%) in HSE06-D3(BJ), 0.43 eV (19%) in rev-vdW-DF2, 0.49 eV (21%) in RPBE. Of 8 differences over 0.3 eV between those cases, r²SCAN+rVV10 had the right sign in 8, and was off by 0.63 eV (39%) on average. Most of the references rest on desorption peaks with an assumed prefactor, and are uncertain by about 15%. The largest misses, on diamond, are each for one mechanism. These checks, and any counts of repeated searches, are from calculations in our DFT code, another code. On our DFT code's structures for 81 cases, VASP's barriers and energies differed from that code's by a mean 0.016 eV in r²SCAN+rVV10 (1.4% of their mean size), by 0.009 eV or less in HSE06-D3(BJ) and RPBE (under 1%), and by 0.031 eV in rev-vdW-DF2 (3%). In the 38 quickest of 64 cases that were repeated whole, r²SCAN+rVV10's values differed by a median 0.013 eV (1%). But three of those searches ended with another path or site, and had values up to fourfold, or 1.5 eV, apart. RPBE has no dispersion term, so can put a state that dispersion binds, as it does a large adsorbed molecule, far too high. The methods' agreement is therefore also counted without it."], "members": [{"member": "CH₃* + H* → CH₄(g), at two bonded surface atoms (Ga–CH₃ and P–H)", "note": "Its own record lists a doubt.", "r²SCAN+rVV10": 0.17, "HSE06-D3(BJ)": 0.24, "rev-vdW-DF2": 0.08, "RPBE": -0.38}, {"member": "Cl* + H* → HCl(g), at two bonded surface atoms (Ga–Cl and P–H)", "r²SCAN+rVV10": 1.59, "HSE06-D3(BJ)": 1.62, "rev-vdW-DF2": 1.44, "RPBE": 0.97}, {"member": "C₂H₅* + H* → C₂H₆(g), at two bonded surface atoms (Ga–C₂H₅ and P–H)", "note": "Its own record lists a doubt.", "r²SCAN+rVV10": 0.19, "HSE06-D3(BJ)": 0.26, "rev-vdW-DF2": 0.11, "RPBE": -0.46}, {"member": "H* + H* → H₂(g), at two bonded surface atoms (Ga–H and P–H)", "note": "Its own record lists a doubt.", "r²SCAN+rVV10": 0.49, "HSE06-D3(BJ)": 0.54, "rev-vdW-DF2": 0.38, "RPBE": 0.18}], "agreement": {"margin": 0.03, "all methods but RPBE": {"on_each_member's_sign": {"agree": 4, "disagree": 0}, "on_each_pair's_order": {"agree": 5, "disagree": 0, "too_close_to_tell": 1}}, "all methods": {"on_each_member's_sign": {"agree": 2, "disagree": 2}, "on_each_pair's_order": {"agree": 5, "disagree": 0, "too_close_to_tell": 1}}, "HSE06-D3(BJ) against r²SCAN+rVV10": {"on_each_member's_sign": {"agree": 4, "disagree": 0}, "on_each_pair's_order": {"agree": 5, "disagree": 0, "too_close_to_tell": 1}, "mean_difference": 0.055, "mean_absolute_difference_as_percent_of_the_mean_size": 9.0, "mean_absolute_difference_in_changes_between_members_as_percent_of_their_mean_size": 3.1}, "rev-vdW-DF2 against r²SCAN+rVV10": {"on_each_member's_sign": {"agree": 4, "disagree": 0}, "on_each_pair's_order": {"agree": 5, "disagree": 0, "too_close_to_tell": 1}, "mean_difference": -0.108, "mean_absolute_difference_as_percent_of_the_mean_size": 17.6, "mean_absolute_difference_in_changes_between_members_as_percent_of_their_mean_size": 5.0}, "RPBE against r²SCAN+rVV10": {"on_each_member's_sign": {"agree": 2, "disagree": 2}, "on_each_pair's_order": {"agree": 5, "disagree": 0, "too_close_to_tell": 1}, "mean_difference": -0.533, "mean_absolute_difference_as_percent_of_the_mean_size": 87.3, "mean_absolute_difference_in_changes_between_members_as_percent_of_their_mean_size": 23.9}}}]}